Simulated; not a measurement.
{"material": "amorphous Ti₀.₈Si₀.₂O₁.₇₁N₀.₁₉ on GaN", "family": "amorphous insulators on GaN and silicon carbide", "design": {"channel": "GaN", "host": "Ti", "guest": "Si", "share": 0.2, "nitrogen": 0.1}, "what": "one periodic stack of amorphous Ti₀.₈Si₀.₂O₁.₇₁N₀.₁₉ and GaN(0001), with two interfaces", "formula": "Ga120Ti31H18N128O75Si8", "method": "Quenched from the melt with the learned potential PET-MAD, and partly relaxed in r²SCAN with the channel's inner planes held. The barriers use this stack's line-up, HSE06 edges for the channel, and dielectric-dependent PBE0 edges for the vibrating glass. The channel is two mirrored halves, whose backs are capped with hydrogen and face each other across a gap.", "check_against_measurements": {"summary": "Barriers for holes were compared with 18 photoemission values from three groups, mostly of simple oxides on GaN. A change of insulator within one group's values was 0.63 eV off, against 1.03 eV for predicting no change, but among the metal oxides alone it was hardly better than predicting no change. Barriers for electrons failed the same check (1.6 eV off, no better than no change), and oxynitrides, the interface's own dipole and the other properties are unchecked.", "properties": {"barrier for holes": {"bar": "missed, with an error in a change of 0.63 eV, where 0.5 was allowed and predicting no change gives 1.03", "least_change_taken_as_resolved": "0.65 eV"}}, "failed": {"barrier for electrons": "an error in a change of 1.63 eV, against a bar of 0.50 and 1.60 for predicting no change"}}, "caveats": ["The hybrid's gaps of these glasses can miss those of real films by about 2 eV either way. Silica's is 9.9 eV against a measured 8.9 (Afanas'ev and Stesmans, 2000), and MgO's barriers on GaN are 2.3 eV for holes and 0.1 for electrons, against a measured 1.2 and 2.8 (Supardan and colleagues, 2019)."], "caution": "Some of these results are doubtful; see the notes after them.", "against_photoemission": "This very pair wasn't compared. In the check's TiO₂ on GaN, the insulator's conduction edge over the channel's valence edge is 0.53 eV above one group's measured value, and the barrier for holes is 0.34 eV above one group's measured value. Nitrogen moves the valence edge, and this design may miss by another amount.", "quench_ps": 13.8, "barriers_ev": {"electrons": 0.673, "holes": 0.835}, "r2scan_gap_at_one_k_point_ev": 2.129, "largest_force_left_ev_angstrom": 0.414, "structure_from_learned_potential": {"lattice_angstrom": [[9.567, 5.524, 0.0], [-9.567, 5.524, 0.0], [0.0, 0.0, 45.738]], "sites_fractional": [["Ga", 0.9984, 0.4942, 0.6155], ["Ga", 0.1686, 0.8388, 0.6117], ["Ga", 0.9952, 0.9974, 0.6122], ["Ga", 0.1683, 0.3277, 0.6145], ["Ga", 0.3287, 0.6613, 0.6123], ["Ga", 0.3359, 0.1653, 0.6143], ["Ga", 0.5022, 0.497, 0.6121], ["Ga", 0.6632, 0.829, 0.6124], ["Ga", 0.4993, 0.0007, 0.6139], ["Ga", 0.6686, 0.3342, 0.6114], ["Ga", 0.8332, 0.6648, 0.6125], ["Ga", 0.8311, 0.1649, 0.6136], ["N", 0.1615, 0.6649, 0.6004], ["N", 0.3376, 0.0032, 0.5982], ["N", 0.1667, 0.1625, 0.5998], ["N", 0.3336, 0.4958, 0.5995], ["N", 0.4955, 0.8299, 0.6002], ["N", 0.5009, 0.3316, 0.5983], ["N", 0.6668, 0.6654, 0.5986], ["N", 0.8271, 0.9975, 0.5984], ["N", 0.6667, 0.1659, 0.5991], ["N", 0.8386, 0.5003, 0.5993], ["N", 0.9976, 0.8323, 0.5989], ["N", 0.0017, 0.3308, 0.6004], ["Ga", 0.1651, 0.6661, 0.557], ["Ga", 0.3346, 0.0014, 0.5563], ["Ga", 0.1672, 0.1664, 0.557], ["Ga", 0.3333, 0.4988, 0.5567], ["Ga", 0.4995, 0.8333, 0.5569], ["Ga", 0.4997, 0.3327, 0.5563], ["Ga", 0.6668, 0.6666, 0.5563], ["Ga", 0.8325, 0.9999, 0.5563], ["Ga", 0.6666, 0.1661, 0.5566], ["Ga", 0.8347, 0.5002, 0.5566], ["Ga", 0.9995, 0.8334, 0.5564], ["Ga", 0.0003, 0.333, 0.5573], ["N", 0.0, 0.5, 0.5427], ["N", 0.1667, 0.8333, 0.5427], ["N", 0.0, 0.0, 0.5427], ["N", 0.1667, 0.3333, 0.5427], ["N", 0.3333, 0.6667, 0.5427], ["N", 0.3333, 0.1667, 0.5427], ["N", 0.5, 0.5, 0.5427], ["N", 0.6667, 0.8333, 0.5427], ["N", 0.5, 0.0, 0.5427], ["N", 0.6667, 0.3333, 0.5427], ["N", 0.8333, 0.6667, 0.5427], ["N", 0.8333, 0.1667, 0.5427], ["Ga", 0.0, 0.5, 0.4999], ["Ga", 0.1667, 0.8333, 0.4999], ["Ga", 0.0, 0.0, 0.4999], ["Ga", 0.1667, 0.3333, 0.4999], ["Ga", 0.3333, 0.6667, 0.4999], ["Ga", 0.3333, 0.1667, 0.4999], ["Ga", 0.5, 0.5, 0.4999], ["Ga", 0.6667, 0.8333, 0.4999], ["Ga", 0.5, 0.0, 0.4999], ["Ga", 0.6667, 0.3333, 0.4999], ["Ga", 0.8333, 0.6667, 0.4999], ["Ga", 0.8333, 0.1667, 0.4999], ["N", 0.1667, 0.6667, 0.4859], ["N", 0.3333, 1.0, 0.4859], ["N", 0.1667, 0.1667, 0.4859], ["N", 0.3333, 0.5, 0.4859], ["N", 0.5, 0.8333, 0.4859], ["N", 0.5, 0.3333, 0.4859], ["N", 0.6667, 0.6667, 0.4859], ["N", 0.8333, 1.0, 0.4859], ["N", 0.6667, 0.1667, 0.4859], ["N", 0.8333, 0.5, 0.4859], ["N", 0.0, 0.8333, 0.4859], ["N", 1.0, 0.3333, 0.4859], ["Ga", 0.1667, 0.6667, 0.4431], ["Ga", 0.3333, 1.0, 0.4431], ["Ga", 0.1667, 0.1667, 0.4431], ["Ga", 0.3333, 0.5, 0.4431], ["Ga", 0.5, 0.8333, 0.4431], ["Ga", 0.5, 0.3333, 0.4431], ["Ga", 0.6667, 0.6667, 0.4431], ["Ga", 0.8333, 1.0, 0.4431], ["Ga", 0.6667, 0.1667, 0.4431], ["Ga", 0.8333, 0.5, 0.4431], ["Ga", 0.0, 0.8333, 0.4431], ["Ga", 1.0, 0.3333, 0.4431], ["N", 0.0, 0.5, 0.4291], ["N", 0.1667, 0.8333, 0.4291], ["N", 0.0, 0.0, 0.4291], ["N", 0.1667, 0.3333, 0.4291], ["N", 0.3333, 0.6667, 0.4291], ["N", 0.3333, 0.1667, 0.4291], ["N", 0.5, 0.5, 0.4291], ["N", 0.6667, 0.8333, 0.4291], ["N", 0.5, 0.0, 0.4291], ["N", 0.6667, 0.3333, 0.4291], ["N", 0.8333, 0.6667, 0.4291], ["N", 0.8333, 0.1667, 0.4291], ["Ga", 0.0, 0.5, 0.3863], ["Ga", 0.1667, 0.8333, 0.3863], ["Ga", 0.0, 0.0, 0.3863], ["Ga", 0.1667, 0.3333, 0.3863], ["Ga", 0.3333, 0.6667, 0.3863], ["Ga", 0.3333, 0.1667, 0.3863], ["Ga", 0.5, 0.5, 0.3863], ["Ga", 0.6667, 0.8333, 0.3863], ["Ga", 0.5, 0.0, 0.3863], ["Ga", 0.6667, 0.3333, 0.3863], ["Ga", 0.8333, 0.6667, 0.3863], ["Ga", 0.8333, 0.1667, 0.3863], ["N", 0.1667, 0.6667, 0.3723], ["N", 0.3333, 1.0, 0.3723], ["N", 0.1667, 0.1667, 0.3723], ["N", 0.3333, 0.5, 0.3723], ["N", 0.5, 0.8333, 0.3723], ["N", 0.5, 0.3333, 0.3723], ["N", 0.6667, 0.6667, 0.3723], ["N", 0.8333, 1.0, 0.3723], ["N", 0.6667, 0.1667, 0.3723], ["N", 0.8333, 0.5, 0.3723], ["N", 0.0, 0.8333, 0.3723], ["N", 1.0, 0.3333, 0.3723], ["H", 0.3333, 1.0, 0.35], ["H", 0.1667, 0.1667, 0.35], ["H", 0.3333, 0.5, 0.35], ["H", 0.5, 0.8333, 0.35], ["H", 0.6667, 0.6667, 0.35], ["H", 0.6667, 0.1667, 0.35], ["H", 0.8333, 0.5, 0.35], ["H", 0.0, 0.8333, 0.35], ["H", 1.0, 0.3333, 0.35], ["Ga", 0.9961, 0.5044, 0.0006], ["Ga", 0.1671, 0.8406, 0.9982], ["Ga", 0.9994, 0.002, 0.0005], ["Ga", 0.1702, 0.3376, 0.0013], ["Ga", 0.3378, 0.671, 0.9993], ["Ga", 0.3314, 0.1666, 0.9996], ["Ga", 0.5028, 0.4989, 0.0011], ["Ga", 0.6681, 0.8354, 0.0007], ["Ga", 0.5001, 0.9986, 0.9981], ["Ga", 0.6602, 0.3294, 0.0005], ["Ga", 0.8364, 0.6724, 0.0027], ["Ga", 0.8332, 0.1665, 0.0012], ["N", 0.168, 0.6705, 0.0116], ["N", 0.3369, 0.0019, 0.0135], ["N", 0.1666, 0.1715, 0.0147], ["N", 0.338, 0.5043, 0.0137], ["N", 0.5004, 0.834, 0.0145], ["N", 0.4959, 0.3326, 0.0149], ["N", 0.6655, 0.6668, 0.014], ["N", 0.8333, 0.0011, 0.0145], ["N", 0.6654, 0.1654, 0.0135], ["N", 0.8284, 0.4981, 0.0143], ["N", 0.0026, 0.8371, 0.0155], ["N", 0.002, 0.3392, 0.0139], ["Ga", 0.1674, 0.6681, 0.0559], ["Ga", 0.3342, 0.0002, 0.056], ["Ga", 0.1669, 0.1671, 0.0568], ["Ga", 0.3342, 0.5009, 0.0568], ["Ga", 0.5001, 0.8339, 0.0567], ["Ga", 0.4989, 0.3326, 0.0571], ["Ga", 0.6663, 0.6668, 0.057], ["Ga", 0.8339, 0.0, 0.057], ["Ga", 0.6657, 0.1657, 0.0564], ["Ga", 0.8324, 0.4992, 0.057], ["Ga", 0.0014, 0.8346, 0.0572], ["Ga", 0.0005, 0.3342, 0.0568], ["N", 0.0, 0.5, 0.0708], ["N", 0.1667, 0.8333, 0.0708], ["N", 0.0, 0.0, 0.0708], ["N", 0.1667, 0.3333, 0.0708], ["N", 0.3333, 0.6667, 0.0708], ["N", 0.3333, 0.1667, 0.0708], ["N", 0.5, 0.5, 0.0708], ["N", 0.6667, 0.8333, 0.0708], ["N", 0.5, 0.0, 0.0708], ["N", 0.6667, 0.3333, 0.0708], ["N", 0.8333, 0.6667, 0.0708], ["N", 0.8333, 0.1667, 0.0708], ["Ga", 0.0, 0.5, 0.1136], ["Ga", 0.1667, 0.8333, 0.1136], ["Ga", 0.0, 0.0, 0.1136], ["Ga", 0.1667, 0.3333, 0.1136], ["Ga", 0.3333, 0.6667, 0.1136], ["Ga", 0.3333, 0.1667, 0.1136], ["Ga", 0.5, 0.5, 0.1136], ["Ga", 0.6667, 0.8333, 0.1136], ["Ga", 0.5, 0.0, 0.1136], ["Ga", 0.6667, 0.3333, 0.1136], ["Ga", 0.8333, 0.6667, 0.1136], ["Ga", 0.8333, 0.1667, 0.1136], ["N", 0.1667, 0.6667, 0.1276], ["N", 0.3333, 1.0, 0.1276], ["N", 0.1667, 0.1667, 0.1276], ["N", 0.3333, 0.5, 0.1276], ["N", 0.5, 0.8333, 0.1276], ["N", 0.5, 0.3333, 0.1276], ["N", 0.6667, 0.6667, 0.1276], ["N", 0.8333, 1.0, 0.1276], ["N", 0.6667, 0.1667, 0.1276], ["N", 0.8333, 0.5, 0.1276], ["N", 0.0, 0.8333, 0.1276], ["N", 1.0, 0.3333, 0.1276], ["Ga", 0.1667, 0.6667, 0.1703], ["Ga", 0.3333, 1.0, 0.1703], ["Ga", 0.1667, 0.1667, 0.1703], ["Ga", 0.3333, 0.5, 0.1703], ["Ga", 0.5, 0.8333, 0.1703], ["Ga", 0.5, 0.3333, 0.1703], ["Ga", 0.6667, 0.6667, 0.1703], ["Ga", 0.8333, 1.0, 0.1703], ["Ga", 0.6667, 0.1667, 0.1703], ["Ga", 0.8333, 0.5, 0.1703], ["Ga", 0.0, 0.8333, 0.1703], ["Ga", 1.0, 0.3333, 0.1703], ["N", 0.0, 0.5, 0.1843], ["N", 0.1667, 0.8333, 0.1843], ["N", 0.0, 0.0, 0.1843], ["N", 0.1667, 0.3333, 0.1843], ["N", 0.3333, 0.6667, 0.1843], ["N", 0.3333, 0.1667, 0.1843], ["N", 0.5, 0.5, 0.1843], ["N", 0.6667, 0.8333, 0.1843], ["N", 0.5, 0.0, 0.1843], ["N", 0.6667, 0.3333, 0.1843], ["N", 0.8333, 0.6667, 0.1843], ["N", 0.8333, 0.1667, 0.1843], ["Ga", 0.0, 0.5, 0.2271], ["Ga", 0.1667, 0.8333, 0.2271], ["Ga", 0.0, 0.0, 0.2271], ["Ga", 0.1667, 0.3333, 0.2271], ["Ga", 0.3333, 0.6667, 0.2271], ["Ga", 0.3333, 0.1667, 0.2271], ["Ga", 0.5, 0.5, 0.2271], ["Ga", 0.6667, 0.8333, 0.2271], ["Ga", 0.5, 0.0, 0.2271], ["Ga", 0.6667, 0.3333, 0.2271], ["Ga", 0.8333, 0.6667, 0.2271], ["Ga", 0.8333, 0.1667, 0.2271], ["N", 0.1667, 0.6667, 0.2411], ["N", 0.3333, 1.0, 0.2411], ["N", 0.1667, 0.1667, 0.2411], ["N", 0.3333, 0.5, 0.2411], ["N", 0.5, 0.8333, 0.2411], ["N", 0.5, 0.3333, 0.2411], ["N", 0.6667, 0.6667, 0.2411], ["N", 0.8333, 1.0, 0.2411], ["N", 0.6667, 0.1667, 0.2411], ["N", 0.8333, 0.5, 0.2411], ["N", 0.0, 0.8333, 0.2411], ["N", 1.0, 0.3333, 0.2411], ["H", 0.3333, 1.0, 0.2634], ["H", 0.1667, 0.1667, 0.2634], ["H", 0.3333, 0.5, 0.2634], ["H", 0.5, 0.8333, 0.2634], ["H", 0.6667, 0.6667, 0.2634], ["H", 0.6667, 0.1667, 0.2634], ["H", 0.8333, 0.5, 0.2634], ["H", 0.0, 0.8333, 0.2634], ["H", 1.0, 0.3333, 0.2634], ["O", 0.5082, 0.9633, 0.9588], ["O", 0.1537, 0.657, 0.8774], ["O", 0.553, 0.3232, 0.7611], ["Ti", 0.6201, 0.66, 0.6792], ["Si", 0.0414, 0.719, 0.7619], ["Ti", 0.7356, 0.986, 0.8701], ["O", 0.0109, 0.0803, 0.7516], ["N", 0.6464, 0.2916, 0.8215], ["Ti", 0.8109, 0.355, 0.6835], ["O", 0.9877, 0.449, 0.6577], ["O", 0.1885, 0.5938, 0.7071], ["O", 0.4849, 0.8887, 0.7828], ["Ti", 0.0216, 0.2367, 0.7293], ["Si", 0.4067, 0.5291, 0.794], ["N", 0.7096, 0.1692, 0.7702], ["O", 0.109, 0.8078, 0.7915], ["O", 0.8216, 0.6573, 0.6523], ["Ti", 0.9648, 0.9334, 0.7218], ["O", 0.0312, 0.6115, 0.8295], ["O", 0.8552, 0.4402, 0.8669], ["O", 0.2565, 0.5166, 0.802], ["O", 0.9701, 0.4935, 0.9581], ["O", 0.5901, 0.4989, 0.7046], ["N", 0.0347, 0.337, 0.7635], ["Ti", 0.3668, 0.3414, 0.8843], ["O", 0.1714, 0.3234, 0.6557], ["O", 0.7087, 0.4883, 0.9223], ["Si", 0.5642, 0.3808, 0.9385], ["Si", 0.876, 0.6734, 0.6856], ["Ti", 0.0707, 0.3447, 0.8052], ["O", 0.5369, 0.5023, 0.6522], ["O", 0.7421, 0.9133, 0.7544], ["O", 0.3043, 0.8726, 0.6966], ["Ti", 0.3626, 0.518, 0.9391], ["O", 0.8654, 0.1927, 0.9616], ["O", 0.6043, 0.3013, 0.9623], ["Ti", 0.948, 0.3493, 0.8709], ["Ti", 0.2202, 0.1967, 0.681], ["Ti", 0.5242, 0.0369, 0.6919], ["N", 0.8092, 0.7763, 0.6989], ["O", 0.4868, 0.6747, 0.9097], ["O", 0.105, 0.4178, 0.8471], ["Ti", 0.8801, 0.9969, 0.7871], ["O", 0.8277, 0.512, 0.6974], ["Si", 0.1714, 0.8896, 0.6826], ["O", 0.9826, 0.3322, 0.9084], ["O", 0.3133, 0.7997, 0.8229], ["O", 0.1473, 0.0217, 0.9132], ["O", 0.3759, 0.6717, 0.9584], ["O", 0.4962, 0.5107, 0.8674], ["N", 0.1362, 0.0092, 0.6981], ["O", 0.1619, 0.8711, 0.959], ["O", 0.3828, 0.0654, 0.7904], ["Ti", 0.5978, 0.9358, 0.7458], ["Ti", 0.5274, 0.341, 0.6751], ["O", 0.0206, 0.0112, 0.9614], ["O", 0.8268, 0.6442, 0.85], ["Ti", 0.5528, 0.855, 0.9381], ["O", 0.6138, 0.2331, 0.6958], ["O", 0.9815, 0.8034, 0.7442], ["O", 0.8919, 0.3084, 0.7166], ["O", 0.3971, 0.6811, 0.8544], ["Ti", 0.8239, 0.4812, 0.827], ["Ti", 0.0003, 0.345, 0.9467], ["O", 0.4095, 0.3968, 0.8088], ["Ti", 0.709, 0.1557, 0.8194], ["Ti", 0.509, 0.8372, 0.8225], ["Ti", 0.8146, 0.0018, 0.6707], ["Ti", 0.164, 0.4825, 0.6747], ["O", 0.8661, 0.8428, 0.8045], ["O", 0.1891, 0.3446, 0.7099], ["O", 0.6519, 0.9898, 0.703], ["O", 0.684, 0.3554, 0.6514], ["O", 0.4777, 0.0321, 0.7342], ["O", 0.2983, 0.15, 0.9604], ["Ti", 0.0873, 0.0274, 0.8773], ["Ti", 0.0093, 0.7031, 0.867], ["O", 0.6575, 0.9606, 0.9046], ["O", 0.6698, 0.8372, 0.9606], ["O", 0.6551, 0.783, 0.8588], ["O", 0.1911, 0.9088, 0.6483], ["O", 0.5011, 0.0082, 0.6538], ["O", 0.5434, 0.675, 0.8064], ["Ti", 0.7305, 0.6949, 0.8234], ["O", 0.4495, 0.6074, 0.6962], ["O", 0.2765, 0.611, 0.6509], ["O", 0.8291, 0.182, 0.8544], ["O", 0.6619, 0.8204, 0.6538], ["O", 0.4378, 0.7799, 0.7308], ["O", 0.853, 0.6825, 0.9632], ["O", 0.2323, 0.1977, 0.8643], ["O", 0.0419, 0.7349, 0.6893], ["Ti", 0.5576, 0.3716, 0.7997], ["O", 0.491, 0.4699, 0.9565], ["O", 0.9428, 0.5511, 0.7619], ["O", 0.4193, 0.5148, 0.7584], ["O", 0.022, 0.1674, 0.8067], ["O", 0.9287, 0.0805, 0.7028], ["Si", 0.1576, 0.0112, 0.9486], ["O", 0.7434, 0.9959, 0.808], ["Ti", 0.2989, 0.8796, 0.789], ["Ti", 0.8802, 0.3549, 0.7611], ["Si", 0.2859, 0.7467, 0.7204], ["O", 0.4578, 0.2985, 0.9117], ["O", 0.1827, 0.3917, 0.9604], ["Ti", 0.1989, 0.621, 0.8435], ["O", 0.8993, 0.3553, 0.8071], ["O", 0.9144, 0.009, 0.8749], ["O", 0.092, 0.8846, 0.8582], ["O", 0.2057, 0.7633, 0.7495], ["O", 0.2829, 0.414, 0.9067], ["O", 0.9599, 0.0114, 0.6508], ["O", 0.9695, 0.7036, 0.9056], ["Si", 0.5073, 0.6601, 0.8744], ["Ti", 0.4176, 0.4645, 0.7208], ["N", 0.3595, 0.2108, 0.655], ["Ti", 0.8855, 0.5938, 0.9362], ["Ti", 0.5342, 0.1525, 0.764], ["O", 0.3744, 0.2831, 0.7062], ["N", 0.5842, 0.9947, 0.8439], ["O", 0.8073, 0.149, 0.6543], ["N", 0.717, 0.5445, 0.8024]]}, "structure_after_r2scan": {"lattice_angstrom": [[9.567, 5.524, 0.0], [-9.567, 5.524, 0.0], [0.0, 0.0, 45.738]], "sites_fractional": [["Ga", 0.0003, 0.4954, 0.6132], ["Ga", 0.1687, 0.838, 0.6119], ["Ga", 0.9952, 0.9966, 0.6125], ["Ga", 0.1669, 0.326, 0.614], ["Ga", 0.3275, 0.6567, 0.6145], ["Ga", 0.3337, 0.1642, 0.6144], ["Ga", 0.5018, 0.4957, 0.6124], ["Ga", 0.664, 0.8282, 0.6133], ["Ga", 0.4991, 0.999, 0.6136], ["Ga", 0.6671, 0.3308, 0.6117], ["Ga", 0.8331, 0.6629, 0.6137], ["Ga", 0.8315, 0.1647, 0.6126], ["N", 0.1649, 0.6658, 0.6004], ["N", 0.3373, 0.0023, 0.5983], ["N", 0.1655, 0.1609, 0.5994], ["N", 0.3333, 0.4942, 0.5996], ["N", 0.4946, 0.8267, 0.601], ["N", 0.5009, 0.3303, 0.5985], ["N", 0.6678, 0.6648, 0.5992], ["N", 0.827, 0.9963, 0.5985], ["N", 0.6658, 0.1639, 0.5987], ["N", 0.836, 0.4982, 0.5994], ["N", 0.9968, 0.8303, 0.5993], ["N", 0.0017, 0.33, 0.5994], ["Ga", 0.1666, 0.6666, 0.5571], ["Ga", 0.3346, 0.0015, 0.5564], ["Ga", 0.167, 0.1662, 0.5569], ["Ga", 0.3333, 0.499, 0.5569], ["Ga", 0.4992, 0.8325, 0.5574], ["Ga", 0.4997, 0.3326, 0.5564], ["Ga", 0.6671, 0.6667, 0.5567], ["Ga", 0.8323, 0.9996, 0.5564], ["Ga", 0.6664, 0.166, 0.5565], ["Ga", 0.8339, 0.5001, 0.5566], ["Ga", 0.9992, 0.833, 0.5567], ["Ga", 0.0004, 0.3327, 0.5568], ["N", 0.0, 0.5, 0.5427], ["N", 0.1667, 0.8333, 0.5427], ["N", 0.0, 0.0, 0.5427], ["N", 0.1667, 0.3333, 0.5427], ["N", 0.3333, 0.6667, 0.5427], ["N", 0.3333, 0.1667, 0.5427], ["N", 0.5, 0.5, 0.5427], ["N", 0.6667, 0.8333, 0.5427], ["N", 0.5, 0.0, 0.5427], ["N", 0.6667, 0.3333, 0.5427], ["N", 0.8333, 0.6667, 0.5427], ["N", 0.8333, 0.1667, 0.5427], ["Ga", 0.0, 0.5, 0.4999], ["Ga", 0.1667, 0.8333, 0.4999], ["Ga", 0.0, 0.0, 0.4999], ["Ga", 0.1667, 0.3333, 0.4999], ["Ga", 0.3333, 0.6667, 0.4999], ["Ga", 0.3333, 0.1667, 0.4999], ["Ga", 0.5, 0.5, 0.4999], ["Ga", 0.6667, 0.8333, 0.4999], ["Ga", 0.5, 0.0, 0.4999], ["Ga", 0.6667, 0.3333, 0.4999], ["Ga", 0.8333, 0.6667, 0.4999], ["Ga", 0.8333, 0.1667, 0.4999], ["N", 0.1667, 0.6667, 0.4859], ["N", 0.3333, 1.0, 0.4859], ["N", 0.1667, 0.1667, 0.4859], ["N", 0.3333, 0.5, 0.4859], ["N", 0.5, 0.8333, 0.4859], ["N", 0.5, 0.3333, 0.4859], ["N", 0.6667, 0.6667, 0.4859], ["N", 0.8333, 1.0, 0.4859], ["N", 0.6667, 0.1667, 0.4859], ["N", 0.8333, 0.5, 0.4859], ["N", 0.0, 0.8333, 0.4859], ["N", 1.0, 0.3333, 0.4859], ["Ga", 0.1667, 0.6667, 0.4431], ["Ga", 0.3333, 1.0, 0.4431], ["Ga", 0.1667, 0.1667, 0.4431], ["Ga", 0.3333, 0.5, 0.4431], ["Ga", 0.5, 0.8333, 0.4431], ["Ga", 0.5, 0.3333, 0.4431], ["Ga", 0.6667, 0.6667, 0.4431], ["Ga", 0.8333, 1.0, 0.4431], ["Ga", 0.6667, 0.1667, 0.4431], ["Ga", 0.8333, 0.5, 0.4431], ["Ga", 0.0, 0.8333, 0.4431], ["Ga", 1.0, 0.3333, 0.4431], ["N", 0.0, 0.5, 0.4291], ["N", 0.1667, 0.8333, 0.4291], ["N", 0.0, 0.0, 0.4291], ["N", 0.1667, 0.3333, 0.4291], ["N", 0.3333, 0.6667, 0.4291], ["N", 0.3333, 0.1667, 0.4291], ["N", 0.5, 0.5, 0.4291], ["N", 0.6667, 0.8333, 0.4291], ["N", 0.5, 0.0, 0.4291], ["N", 0.6667, 0.3333, 0.4291], ["N", 0.8333, 0.6667, 0.4291], ["N", 0.8333, 0.1667, 0.4291], ["Ga", 0.0, 0.5, 0.3863], ["Ga", 0.1667, 0.8333, 0.3863], ["Ga", 0.0, 0.0, 0.3863], ["Ga", 0.1667, 0.3333, 0.3863], ["Ga", 0.3333, 0.6667, 0.3863], ["Ga", 0.3333, 0.1667, 0.3863], ["Ga", 0.5, 0.5, 0.3863], ["Ga", 0.6667, 0.8333, 0.3863], ["Ga", 0.5, 0.0, 0.3863], ["Ga", 0.6667, 0.3333, 0.3863], ["Ga", 0.8333, 0.6667, 0.3863], ["Ga", 0.8333, 0.1667, 0.3863], ["N", 0.1667, 0.6667, 0.3723], ["N", 0.3333, 1.0, 0.3723], ["N", 0.1667, 0.1667, 0.3723], ["N", 0.3333, 0.5, 0.3723], ["N", 0.5, 0.8333, 0.3723], ["N", 0.5, 0.3333, 0.3723], ["N", 0.6667, 0.6667, 0.3723], ["N", 0.8333, 1.0, 0.3723], ["N", 0.6667, 0.1667, 0.3723], ["N", 0.8333, 0.5, 0.3723], ["N", 0.0, 0.8333, 0.3723], ["N", 1.0, 0.3333, 0.3723], ["H", 0.3333, 1.0, 0.35], ["H", 0.1667, 0.1667, 0.35], ["H", 0.3333, 0.5, 0.35], ["H", 0.5, 0.8333, 0.35], ["H", 0.6667, 0.6667, 0.35], ["H", 0.6667, 0.1667, 0.35], ["H", 0.8333, 0.5, 0.35], ["H", 0.0, 0.8333, 0.35], ["H", 1.0, 0.3333, 0.35], ["Ga", 0.9954, 0.5046, 0.0004], ["Ga", 0.1671, 0.8411, 0.9983], ["Ga", 0.9998, 0.0024, 0.0003], ["Ga", 0.1699, 0.3381, 0.0016], ["Ga", 0.3372, 0.6711, 0.9994], ["Ga", 0.3307, 0.1662, 0.0], ["Ga", 0.5025, 0.4987, 0.0009], ["Ga", 0.6674, 0.8349, 0.0007], ["Ga", 0.4995, 0.9986, 0.9985], ["Ga", 0.6613, 0.331, 0.0005], ["Ga", 0.8366, 0.6723, 0.0026], ["Ga", 0.833, 0.1664, 0.0009], ["N", 0.1675, 0.6706, 0.0117], ["N", 0.3366, 0.0019, 0.0139], ["N", 0.1663, 0.1719, 0.015], ["N", 0.3385, 0.5047, 0.0138], ["N", 0.5004, 0.834, 0.0147], ["N", 0.4963, 0.3324, 0.0148], ["N", 0.6655, 0.6665, 0.014], ["N", 0.8331, 0.001, 0.0143], ["N", 0.6657, 0.1664, 0.0133], ["N", 0.8289, 0.4988, 0.0145], ["N", 0.0024, 0.8374, 0.0155], ["N", 0.0013, 0.3392, 0.0139], ["Ga", 0.1672, 0.6681, 0.0558], ["Ga", 0.334, 0.0, 0.0562], ["Ga", 0.1667, 0.1671, 0.0569], ["Ga", 0.3344, 0.5009, 0.0568], ["Ga", 0.5, 0.8339, 0.0567], ["Ga", 0.4989, 0.3328, 0.057], ["Ga", 0.6662, 0.6667, 0.0569], ["Ga", 0.8338, 0.0001, 0.0568], ["Ga", 0.6658, 0.1659, 0.0563], ["Ga", 0.8325, 0.4994, 0.057], ["Ga", 0.0013, 0.8346, 0.0572], ["Ga", 0.0002, 0.3341, 0.0568], ["N", 0.0, 0.5, 0.0708], ["N", 0.1667, 0.8333, 0.0708], ["N", 0.0, 0.0, 0.0708], ["N", 0.1667, 0.3333, 0.0708], ["N", 0.3333, 0.6667, 0.0708], ["N", 0.3333, 0.1667, 0.0708], ["N", 0.5, 0.5, 0.0708], ["N", 0.6667, 0.8333, 0.0708], ["N", 0.5, 0.0, 0.0708], ["N", 0.6667, 0.3333, 0.0708], ["N", 0.8333, 0.6667, 0.0708], ["N", 0.8333, 0.1667, 0.0708], ["Ga", 0.0, 0.5, 0.1136], ["Ga", 0.1667, 0.8333, 0.1136], ["Ga", 0.0, 0.0, 0.1136], ["Ga", 0.1667, 0.3333, 0.1136], ["Ga", 0.3333, 0.6667, 0.1136], ["Ga", 0.3333, 0.1667, 0.1136], ["Ga", 0.5, 0.5, 0.1136], ["Ga", 0.6667, 0.8333, 0.1136], ["Ga", 0.5, 0.0, 0.1136], ["Ga", 0.6667, 0.3333, 0.1136], ["Ga", 0.8333, 0.6667, 0.1136], ["Ga", 0.8333, 0.1667, 0.1136], ["N", 0.1667, 0.6667, 0.1276], ["N", 0.3333, 1.0, 0.1276], ["N", 0.1667, 0.1667, 0.1276], ["N", 0.3333, 0.5, 0.1276], ["N", 0.5, 0.8333, 0.1276], ["N", 0.5, 0.3333, 0.1276], ["N", 0.6667, 0.6667, 0.1276], ["N", 0.8333, 1.0, 0.1276], ["N", 0.6667, 0.1667, 0.1276], ["N", 0.8333, 0.5, 0.1276], ["N", 0.0, 0.8333, 0.1276], ["N", 1.0, 0.3333, 0.1276], ["Ga", 0.1667, 0.6667, 0.1703], ["Ga", 0.3333, 1.0, 0.1703], ["Ga", 0.1667, 0.1667, 0.1703], ["Ga", 0.3333, 0.5, 0.1703], ["Ga", 0.5, 0.8333, 0.1703], ["Ga", 0.5, 0.3333, 0.1703], ["Ga", 0.6667, 0.6667, 0.1703], ["Ga", 0.8333, 1.0, 0.1703], ["Ga", 0.6667, 0.1667, 0.1703], ["Ga", 0.8333, 0.5, 0.1703], ["Ga", 0.0, 0.8333, 0.1703], ["Ga", 1.0, 0.3333, 0.1703], ["N", 0.0, 0.5, 0.1843], ["N", 0.1667, 0.8333, 0.1843], ["N", 0.0, 0.0, 0.1843], ["N", 0.1667, 0.3333, 0.1843], ["N", 0.3333, 0.6667, 0.1843], ["N", 0.3333, 0.1667, 0.1843], ["N", 0.5, 0.5, 0.1843], ["N", 0.6667, 0.8333, 0.1843], ["N", 0.5, 0.0, 0.1843], ["N", 0.6667, 0.3333, 0.1843], ["N", 0.8333, 0.6667, 0.1843], ["N", 0.8333, 0.1667, 0.1843], ["Ga", 0.0, 0.5, 0.2271], ["Ga", 0.1667, 0.8333, 0.2271], ["Ga", 0.0, 0.0, 0.2271], ["Ga", 0.1667, 0.3333, 0.2271], ["Ga", 0.3333, 0.6667, 0.2271], ["Ga", 0.3333, 0.1667, 0.2271], ["Ga", 0.5, 0.5, 0.2271], ["Ga", 0.6667, 0.8333, 0.2271], ["Ga", 0.5, 0.0, 0.2271], ["Ga", 0.6667, 0.3333, 0.2271], ["Ga", 0.8333, 0.6667, 0.2271], ["Ga", 0.8333, 0.1667, 0.2271], ["N", 0.1667, 0.6667, 0.2411], ["N", 0.3333, 1.0, 0.2411], ["N", 0.1667, 0.1667, 0.2411], ["N", 0.3333, 0.5, 0.2411], ["N", 0.5, 0.8333, 0.2411], ["N", 0.5, 0.3333, 0.2411], ["N", 0.6667, 0.6667, 0.2411], ["N", 0.8333, 1.0, 0.2411], ["N", 0.6667, 0.1667, 0.2411], ["N", 0.8333, 0.5, 0.2411], ["N", 0.0, 0.8333, 0.2411], ["N", 1.0, 0.3333, 0.2411], ["H", 0.3333, 1.0, 0.2634], ["H", 0.1667, 0.1667, 0.2634], ["H", 0.3333, 0.5, 0.2634], ["H", 0.5, 0.8333, 0.2634], ["H", 0.6667, 0.6667, 0.2634], ["H", 0.6667, 0.1667, 0.2634], ["H", 0.8333, 0.5, 0.2634], ["H", 0.0, 0.8333, 0.2634], ["H", 1.0, 0.3333, 0.2634], ["O", 0.5049, 0.9628, 0.9594], ["O", 0.1744, 0.6964, 0.8749], ["O", 0.5479, 0.3645, 0.7554], ["Ti", 0.6391, 0.6598, 0.6793], ["Si", 0.082, 0.7643, 0.7649], ["Ti", 0.7342, 0.979, 0.8724], ["O", 0.0162, 0.0885, 0.7517], ["N", 0.6572, 0.3001, 0.8261], ["Ti", 0.8343, 0.3568, 0.6784], ["O", 0.9932, 0.4579, 0.6542], ["O", 0.1876, 0.5871, 0.7073], ["O", 0.5192, 0.9009, 0.7825], ["Ti", 0.0192, 0.2426, 0.7294], ["Si", 0.4145, 0.5217, 0.7948], ["N", 0.7376, 0.253, 0.7551], ["O", 0.1796, 0.8859, 0.7883], ["O", 0.8244, 0.6494, 0.6538], ["Ti", 0.9677, 0.935, 0.722], ["O", 0.0332, 0.6314, 0.8291], ["O", 0.8803, 0.4637, 0.87], ["O", 0.2662, 0.5097, 0.8029], ["O", 0.9666, 0.4912, 0.9584], ["O", 0.6274, 0.4921, 0.7013], ["N", 0.0412, 0.3537, 0.7629], ["Ti", 0.3642, 0.3387, 0.885], ["O", 0.1594, 0.3118, 0.6546], ["O", 0.7033, 0.5007, 0.9204], ["Si", 0.5656, 0.3883, 0.938], ["Si", 0.8822, 0.6624, 0.6873], ["Ti", 0.0817, 0.3507, 0.8047], ["O", 0.5358, 0.4982, 0.6521], ["O", 0.7518, 0.9176, 0.7541], ["O", 0.3072, 0.8693, 0.696], ["Ti", 0.3599, 0.5184, 0.9389], ["O", 0.8636, 0.1901, 0.9612], ["O", 0.6197, 0.3193, 0.9616], ["Ti", 0.9572, 0.3585, 0.8713], ["Ti", 0.2182, 0.2011, 0.6815], ["Ti", 0.513, 0.0229, 0.6917], ["N", 0.818, 0.7665, 0.701], ["O", 0.478, 0.6701, 0.9103], ["O", 0.1061, 0.4354, 0.8462], ["Ti", 0.8951, 0.0191, 0.786], ["O", 0.8497, 0.5049, 0.6976], ["Si", 0.173, 0.8907, 0.683], ["O", 0.9987, 0.3429, 0.9087], ["O", 0.3235, 0.8039, 0.8164], ["O", 0.1534, 0.0269, 0.9134], ["O", 0.3698, 0.671, 0.9587], ["O", 0.4874, 0.5073, 0.8678], ["N", 0.1425, 0.0138, 0.6983], ["O", 0.1645, 0.8739, 0.9594], ["O", 0.46, 0.1314, 0.7849], ["Ti", 0.5982, 0.922, 0.7442], ["Ti", 0.525, 0.3365, 0.6736], ["O", 0.0228, 0.0131, 0.9614], ["O", 0.8213, 0.6443, 0.8514], ["Ti", 0.5451, 0.8513, 0.9389], ["O", 0.5808, 0.2137, 0.7001], ["O", 0.003, 0.8301, 0.7474], ["O", 0.93, 0.3133, 0.7038], ["O", 0.3943, 0.6827, 0.8548], ["Ti", 0.8182, 0.4862, 0.8286], ["Ti", 0.9998, 0.3449, 0.947], ["O", 0.4221, 0.3894, 0.8087], ["Ti", 0.7121, 0.1581, 0.825], ["Ti", 0.4961, 0.819, 0.8216], ["Ti", 0.819, 0.0081, 0.6705], ["Ti", 0.1539, 0.4649, 0.6762], ["O", 0.8482, 0.8594, 0.8078], ["O", 0.1762, 0.3327, 0.7077], ["O", 0.6525, 0.9934, 0.7026], ["O", 0.6769, 0.3352, 0.6522], ["O", 0.4715, 0.0125, 0.739], ["O", 0.3009, 0.1518, 0.961], ["Ti", 0.0879, 0.0333, 0.8779], ["Ti", 0.0111, 0.7095, 0.868], ["O", 0.6479, 0.9563, 0.9057], ["O", 0.6635, 0.832, 0.9607], ["O", 0.6561, 0.7772, 0.862], ["O", 0.1904, 0.9034, 0.6487], ["O", 0.5052, 0.0108, 0.6536], ["O", 0.5428, 0.6696, 0.8088], ["Ti", 0.7291, 0.6932, 0.8243], ["O", 0.4931, 0.6086, 0.7027], ["O", 0.2783, 0.595, 0.6528], ["O", 0.8233, 0.1846, 0.8583], ["O", 0.6718, 0.823, 0.6546], ["O", 0.4405, 0.7714, 0.7286], ["O", 0.8544, 0.6806, 0.9634], ["O", 0.2305, 0.2008, 0.8638], ["O", 0.0489, 0.7376, 0.6915], ["Ti", 0.5568, 0.3501, 0.7979], ["O", 0.4894, 0.4719, 0.9568], ["O", 0.9767, 0.5995, 0.7687], ["O", 0.4309, 0.5243, 0.7597], ["O", 0.0521, 0.1814, 0.8069], ["O", 0.9225, 0.0705, 0.7035], ["Si", 0.1605, 0.0135, 0.9487], ["O", 0.7883, 0.0849, 0.799], ["Ti", 0.3653, 0.9436, 0.78], ["Ti", 0.9066, 0.4047, 0.7674], ["Si", 0.2871, 0.7398, 0.7198], ["O", 0.4566, 0.2968, 0.9125], ["O", 0.1799, 0.3919, 0.9613], ["Ti", 0.1995, 0.6428, 0.8407], ["O", 0.9058, 0.3711, 0.8079], ["O", 0.916, 0.0173, 0.8772], ["O", 0.0798, 0.8893, 0.858], ["O", 0.2239, 0.7759, 0.7486], ["O", 0.2783, 0.4075, 0.9078], ["O", 0.963, 0.0115, 0.6512], ["O", 0.9759, 0.7066, 0.9073], ["Si", 0.5019, 0.658, 0.8749], ["Ti", 0.4824, 0.4652, 0.7269], ["N", 0.3525, 0.2087, 0.6549], ["Ti", 0.8793, 0.5894, 0.9356], ["Ti", 0.5691, 0.2113, 0.7442], ["O", 0.381, 0.2996, 0.7054], ["N", 0.5989, 0.9804, 0.8422], ["O", 0.813, 0.1562, 0.6534], ["N", 0.7129, 0.5383, 0.803]]}, "definitions": "The barrier for holes is the channel's valence edge less the insulator's, and that for electrons is the insulator's conduction edge less the channel's. By our own rule, the glass's valence edge passes over one filled level for every 20 anions, which in oxides usually puts it 0.2 to 0.7 eV under the highest, and with nitrogen can put it further. Its conduction edge passes over up to as many empty levels that are spread over fewer than ten atoms.", "notes_on_the_results": {"known_limit": "Against 12 measured cases on GaN and SiC, ten of this method's conduction edges were within about 0.8 eV, as often high as low. MgO's was about 3 eV too low, and that of an oxide of Al and Ti 1.5 eV too high. So a change in the barrier for electrons between insulators was no better than predicting none. "}, "run_times": ["r²SCAN and HSE06 on the channel's crystal (4 atoms): 11 s on 16 vCPUs (Intel Xeon).", "melt, quench and vibrations of the glass with PET-MAD, 6 runs (102 atoms): 1,655 to 2,467 s each on 4 vCPUs (AMD EPYC).", "r²SCAN relaxation of the glass in the DFT code, 6 runs (102 atoms): 143 to 379 s each on 16 vCPUs (AMD EPYC, Intel Xeon).", "levels of the glass in the DFT code, once with HSE06 and twice with dielectric-dependent PBE0, 6 runs (102 atoms): 258 to 703 s each on 16 vCPUs (AMD EPYC, Intel Xeon).", "melt and quench of the insulator on the channel with PET-MAD, 10 runs (290 atoms): 901 to 2,071 s each on 16 vCPUs (AMD EPYC, Intel Xeon).", "r²SCAN relaxation of the stack in the DFT code, 10 runs (380 atoms): 364 to 764 s each on 16 vCPUs (AMD EPYC)."]}